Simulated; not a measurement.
{"material": "amorphous SiO₂/largely crystalline HfO₂ with an oxide layer of 75% B and 25% Hg", "family": "dipole layers between amorphous silica and largely crystalline hafnia", "design": {"dopant": "Hg", "codopant": "B", "share": 75}, "added_cations_1e14_per_cm2": {"B": 5.44, "Hg": 1.81}, "method": "Learned potentials made this structure. NEP89 quenched the two films, and PET-MAD relaxed them, and then, with every mass set to 25 u, melted the middle of the stack at 5000 K, held it at 3200 K for 4.5 ps, cooled it to 1400 K in 9 ps and then to 100 K, and relaxed it. r²SCAN at 500 eV (PAW, Γ point, dipole correction) then relaxed it for up to 12 steps, towards 0.12 eV/Å. Atoms tagged 0 stayed where the potentials put them, and those tagged 2 moved as one body. The undoped stacks' and crystalline oxides' values were calculated beforehand in the DFT code, with the same PAW files. A threshold shift is the vacuum step of a blank, which is the same stack with a layer of HfO₂, less this stack's.", "check_against_measurements": "This method missed its check: for six elements, differences between mean shifts were 0.32 V off, where 0.25 was allowed and predicting no change gives 0.44. That supports a large change's direction, and not its size. The other quantities are unchecked. No measured shift was compared for B. No measured shift was compared for Hg.", "limits": "There is no silicon channel, gate metal or fixed charge, and the layer was put at the interface by hand. The potentials have no explicit long-range electrostatics. PET-MAD's energies favour large dipoles more than r²SCAN's do, so it probably exaggerates differences between layers. The slab's free faces can set its gap. The melt's height is fixed by an assumed volume for each oxide, which the added thickness mostly repeats.", "note": "This is one small glass. Its step scatters from glass to glass by 0.6 to 1.2 V, depending on the layer, so only the mean of many is a prediction. A state's shares are as the DFT code divides it among the atoms, and another division would give other shares.", "zero_of_the_shifts": "The blank only adds HfO₂ to HfO₂, which should shift nothing, yet its vacuum step lies 0.26 ± 0.05 V from that of the stack with no layer, for an unknown cause. So the zero of these shifts is unsure by about that much, and those from the blank were mostly more negative than the measured ones.", "threshold_shift_of_all_cells_V": {"mean": -0.563, "standard_error": 0.1, "cells": 96, "mean_from_the_stack_with_no_layer": -0.303}, "r2SCAN": {"vacuum_step_hafnia_less_silica_eV": -1.372, "slab_gap_eV": 3.668, "highest_filled_state_shares": {"Si": 0.0, "O": 0.94, "Hf": 0.06, "B": 0.0, "Hg": 0.0}, "lowest_empty_state_shares": {"Si": 0.01, "O": 0.51, "Hf": 0.05, "B": 0.05, "Hg": 0.38}, "threshold_shift_V": -0.72, "largest_force_left_eV_per_angstrom": 0.098, "dopants": {"B": {"effective_coordination_number": 3.13, "oxygen_bond_angstrom": 1.386, "share_of_its_oxygens_on_Si": 0.31, "share_of_its_oxygens_on_Hf": 0.5}, "Hg": {"effective_coordination_number": 1.99, "oxygen_bond_angstrom": 1.997, "share_of_its_oxygens_on_Si": 0.25, "share_of_its_oxygens_on_Hf": 0.5}}, "Si_O_Si_bridges": 44, "oxygens_on_one_Si": 8, "O_O_bonds": 0}, "structure_from_the_learned_potentials": {"cell_angstrom": [10.5, 10.5, 29.0], "elements": "Si O Si Si Si O O O O Si O O Si O O O O O Si O O Si O O Si Si O Si O Si O O O O Si O O Si O Si O O O Si Si O Si Si Si O Si O O O Si O O O O O O O O Si O O O O O Si O O O Hf Hf Hf Hf Hf Hf O Hf O Hf O O O O O Hf Hf O O O O Hf O O O Hf O O O O O Hf O O O O Hf Hf Hf Hf O O O O O O O O Hf O Hf O O O Hf O O O O Hf O O O O Hf O Hf O O Hf O O O B O O B O B Hg B O O O Hg O O B O B", "tags": "1111011000111011111000110010011000100100011110010011110001100100001101111212212111112121222112222111121212112122121122111121122111221122222212221111111111111111111", "positions_angstrom": [[0.717, 10.055, 13.321], [10.119, 10.468, 12.176], [7.822, 7.728, 12.191], [2.641, 7.84, 9.532], [8.864, 7.868, 6.523], [10.281, 2.484, 11.995], [2.266, 7.336, 11.036], [5.533, 2.681, 6.861], [7.373, 4.471, 6.221], [2.384, 2.802, 9.076], [4.392, 8.413, 11.952], [9.298, 4.291, 10.457], [5.875, 5.115, 11.836], [10.433, 10.126, 8.752], [6.203, 8.237, 9.863], [8.89, 1.157, 10.073], [7.501, 5.895, 9.49], [3.192, 1.598, 9.846], [7.616, 7.494, 9.483], [9.747, 3.645, 5.572], [7.304, 3.575, 8.665], [9.928, 2.061, 5.952], [6.842, 6.41, 12.206], [3.274, 6.967, 13.744], [4.35, 5.27, 8.981], [6.373, 3.944, 7.371], [3.214, 9.385, 9.526], [0.784, 9.171, 7.739], [3.167, 4.187, 8.861], [4.22, 5.729, 14.318], [5.4, 2.169, 16.052], [6.188, 0.344, 5.842], [8.029, 0.079, 7.687], [1.421, 7.861, 8.425], [0.182, 3.779, 11.129], [2.064, 2.247, 7.613], [4.922, 0.519, 8.195], [7.04, 2.811, 13.239], [10.311, 8.581, 6.602], [8.949, 4.845, 6.354], [3.718, 6.763, 9.06], [3.492, 8.805, 17.911], [8.896, 7.831, 13.384], [8.436, 4.624, 9.17], [4.085, 0.271, 9.553], [1.906, 10.106, 7.056], [2.13, 1.106, 6.48], [9.267, 1.268, 11.681], [5.07, 1.144, 6.694], [5.334, 5.141, 7.712], [5.644, 9.076, 11.184], [6.861, 9.055, 12.261], [5.198, 0.056, 10.719], [7.99, 1.604, 12.649], [7.746, 10.481, 6.082], [3.649, 1.097, 5.896], [9.071, 6.394, 5.848], [5.127, 5.104, 10.407], [6.77, 3.775, 11.951], [9.815, 1.931, 7.581], [0.899, 1.515, 5.481], [5.638, 2.102, 13.69], [9.45, 4.824, 7.91], [9.256, 0.728, 8.52], [8.181, 7.773, 8.008], [7.981, 8.925, 5.642], [4.707, 4.992, 12.965], [7.549, 3.766, 14.467], [8.751, 1.072, 5.364], [2.925, 7.902, 12.427], [8.594, 7.822, 10.751], [1.109, 3.234, 9.932], [5.447, 9.049, 19.484], [7.02, 9.177, 23.206], [5.177, 7.479, 18.253], [8.77, 6.593, 22.107], [5.267, 1.341, 22.105], [3.538, 4.935, 19.482], [5.267, 6.59, 22.109], [1.831, 9.033, 19.869], [7.073, 5.011, 19.48], [7.053, 1.12, 18.062], [8.737, 2.346, 18.406], [0.37, 8.847, 17.829], [1.766, 10.472, 23.576], [8.684, 3.73, 19.842], [0.022, 5.184, 21.628], [6.374, 8.517, 16.725], [0.019, 9.18, 23.207], [1.767, 6.591, 22.112], [0.015, 10.433, 21.623], [10.486, 1.2, 18.029], [1.802, 1.073, 19.907], [3.516, 10.428, 21.621], [0.018, 3.927, 23.209], [7.019, 2.454, 21.817], [1.766, 2.778, 23.633], [6.606, 6.089, 17.84], [7.262, 5.106, 15.989], [3.472, 1.195, 17.981], [8.784, 6.232, 19.918], [8.769, 8.028, 23.634], [7.283, 3.703, 17.618], [5.267, 10.47, 23.578], [7.11, 10.236, 19.581], [0.019, 7.71, 21.817], [0.61, 5.864, 17.69], [3.484, 1.973, 14.655], [8.766, 10.47, 23.582], [3.523, 10.23, 19.481], [8.769, 1.342, 22.107], [3.518, 9.177, 23.205], [10.491, 10.049, 19.378], [1.768, 8.031, 23.636], [5.204, 1.087, 19.908], [8.031, 6.922, 15.876], [7.02, 10.427, 21.622], [3.517, 7.703, 21.82], [8.085, 9.157, 15.224], [8.776, 1.104, 20.01], [3.514, 6.313, 18.03], [5.292, 2.277, 18.057], [0.018, 2.461, 21.814], [1.723, 2.302, 18.243], [9.807, 4.816, 15.853], [7.019, 7.704, 21.818], [8.765, 5.219, 23.579], [1.799, 7.657, 18.346], [5.253, 6.331, 19.991], [8.683, 9.143, 19.404], [5.268, 2.778, 23.631], [3.514, 5.176, 21.625], [10.423, 5.083, 19.542], [1.822, 3.788, 19.55], [7.016, 5.178, 21.623], [3.517, 2.454, 21.818], [5.266, 5.219, 23.581], [3.517, 3.926, 23.209], [8.77, 2.778, 23.634], [1.765, 1.343, 22.103], [10.222, 3.734, 17.924], [5.268, 8.029, 23.632], [7.018, 3.925, 23.207], [1.768, 5.22, 23.588], [3.312, 10.079, 14.736], [10.303, 9.396, 14.492], [4.865, 2.089, 14.817], [5.536, 5.921, 15.253], [1.697, 6.328, 19.984], [2.849, 4.194, 16.383], [1.529, 0.843, 13.912], [2.805, 0.808, 14.442], [0.056, 4.834, 13.988], [7.519, 8.153, 15.957], [1.51, 3.827, 16.518], [3.597, 3.734, 17.471], [0.799, 4.875, 12.134], [4.97, 9.582, 15.663], [5.275, 3.804, 19.443], [1.818, 9.006, 12.807], [9.106, 8.793, 14.365], [3.202, 4.867, 15.267], [0.27, 4.666, 16.901]]}, "structure_after_r2SCAN": {"cell_angstrom": [10.5, 10.5, 29.0], "elements": "Si O Si Si Si O O O O Si O O Si O O O O O Si O O Si O O Si Si O Si O Si O O O O Si O O Si O Si O O O Si Si O Si Si Si O Si O O O Si O O O O O O O O Si O O O O O Si O O O Hf Hf Hf Hf Hf Hf O Hf O Hf O O O O O Hf Hf O O O O Hf O O O Hf O O O O O Hf O O O O Hf Hf Hf Hf O O O O O O O O Hf O Hf O O O Hf O O O O Hf O O O O Hf O Hf O O Hf O O O B O O B O B Hg B O O O Hg O O B O B", "tags": "1111011000111011111000110010011000100100011110010011110001100100001101111212212111112121222112222111121212112122121122111121122111221122222212221111111111111111111", "positions_angstrom": [[0.601, 9.941, 13.212], [10.066, 10.368, 12.028], [7.777, 7.655, 12.183], [2.636, 7.834, 9.509], [8.864, 7.868, 6.523], [10.227, 2.433, 11.965], [2.192, 7.277, 10.969], [5.533, 2.681, 6.861], [7.373, 4.471, 6.221], [2.384, 2.802, 9.076], [4.279, 8.354, 11.925], [9.282, 4.284, 10.456], [5.887, 5.019, 11.787], [10.433, 10.126, 8.752], [6.154, 8.193, 9.862], [8.846, 1.173, 10.028], [7.497, 5.89, 9.477], [3.196, 1.597, 9.849], [7.584, 7.487, 9.467], [9.747, 3.645, 5.572], [7.304, 3.575, 8.665], [9.928, 2.061, 5.952], [6.877, 6.277, 12.216], [3.18, 6.804, 13.647], [4.35, 5.27, 8.981], [6.373, 3.944, 7.371], [3.198, 9.382, 9.524], [0.784, 9.171, 7.739], [3.167, 4.187, 8.861], [4.077, 5.534, 14.209], [5.286, 1.871, 15.752], [6.188, 0.344, 5.842], [8.029, 0.079, 7.687], [1.421, 7.861, 8.425], [0.158, 3.719, 11.09], [2.064, 2.247, 7.613], [4.922, 0.519, 8.195], [6.922, 2.639, 13.031], [10.311, 8.581, 6.602], [8.949, 4.845, 6.354], [3.718, 6.763, 9.06], [3.259, 8.443, 17.53], [8.877, 7.811, 13.344], [8.433, 4.622, 9.163], [4.083, 0.264, 9.553], [1.906, 10.106, 7.056], [2.13, 1.106, 6.48], [9.238, 1.204, 11.617], [5.07, 1.144, 6.694], [5.334, 5.141, 7.712], [5.562, 9.003, 11.188], [6.745, 8.922, 12.302], [5.173, 0.005, 10.735], [7.939, 1.456, 12.556], [7.746, 10.481, 6.082], [3.649, 1.097, 5.896], [9.071, 6.394, 5.848], [5.131, 5.123, 10.381], [6.731, 3.641, 11.761], [9.815, 1.931, 7.581], [0.899, 1.515, 5.481], [5.514, 1.91, 13.385], [9.45, 4.824, 7.91], [9.256, 0.728, 8.52], [8.181, 7.773, 8.008], [7.981, 8.925, 5.642], [4.711, 4.85, 12.894], [7.331, 3.598, 14.269], [8.751, 1.072, 5.364], [2.82, 7.789, 12.383], [8.539, 7.821, 10.747], [1.071, 3.177, 9.892], [5.188, 8.667, 19.144], [6.783, 8.776, 22.855], [4.951, 7.098, 17.894], [8.533, 6.192, 21.756], [5.03, 0.94, 21.753], [3.292, 4.575, 19.142], [5.031, 6.19, 21.757], [1.591, 8.646, 19.508], [6.867, 4.626, 19.167], [6.808, 0.781, 17.734], [8.507, 1.97, 18.068], [0.137, 8.477, 17.457], [1.53, 10.071, 23.224], [8.474, 3.328, 19.532], [-0.214, 4.784, 21.276], [6.18, 8.284, 16.507], [-0.218, 8.779, 22.855], [1.531, 6.19, 21.76], [-0.222, 10.033, 21.271], [10.248, 0.828, 17.68], [1.567, 0.687, 19.54], [3.28, 10.028, 21.269], [-0.218, 3.527, 22.857], [6.783, 2.053, 21.465], [1.529, 2.377, 23.281], [6.511, 5.833, 17.61], [7.146, 4.897, 15.8], [3.24, 0.818, 17.62], [8.573, 5.843, 19.587], [8.533, 7.628, 23.282], [7.104, 3.413, 17.331], [5.031, 10.069, 23.226], [6.865, 9.849, 19.217], [-0.217, 7.309, 21.465], [0.399, 5.499, 17.378], [3.376, 1.893, 14.369], [8.53, 10.07, 23.23], [3.287, 9.841, 19.118], [8.533, 0.941, 21.755], [3.282, 8.776, 22.854], [10.244, 9.666, 19.003], [1.531, 7.63, 23.284], [4.956, 0.704, 19.56], [7.848, 6.739, 15.605], [6.784, 10.026, 21.27], [3.281, 7.303, 21.468], [7.993, 9.039, 15.215], [8.537, 0.704, 19.655], [3.287, 5.936, 17.68], [5.039, 1.91, 17.744], [-0.219, 2.061, 21.462], [1.482, 1.931, 17.9], [9.503, 4.54, 15.622], [6.783, 7.303, 21.466], [8.529, 4.819, 23.227], [1.571, 7.29, 17.987], [4.992, 5.954, 19.639], [8.433, 8.759, 19.014], [5.032, 2.377, 23.28], [3.278, 4.776, 21.274], [10.205, 4.698, 19.218], [1.592, 3.396, 19.222], [6.779, 4.777, 21.272], [3.281, 2.054, 21.466], [5.03, 4.818, 23.229], [3.28, 3.525, 22.857], [8.533, 2.378, 23.283], [1.529, 0.942, 21.752], [10.018, 3.354, 17.605], [5.032, 7.628, 23.28], [6.782, 3.525, 22.855], [1.531, 4.82, 23.236], [3.377, 9.995, 14.28], [10.161, 9.471, 14.45], [4.759, 1.91, 14.518], [5.3, 5.747, 15.249], [1.476, 5.948, 19.64], [2.585, 3.861, 16.045], [1.463, 0.727, 13.697], [2.764, 0.705, 14.127], [-0.129, 4.74, 13.828], [7.367, 7.964, 15.79], [1.236, 3.51, 16.119], [3.302, 3.349, 17.129], [0.82, 4.803, 12.08], [4.883, 9.408, 15.391], [5.032, 3.444, 19.08], [1.621, 8.772, 12.82], [9.019, 8.763, 14.342], [2.989, 4.606, 14.994], [0.03, 4.314, 16.607]]}, "run_times": ["melt and quench of 2 cells with the learned potential PET-MAD, 64 runs (163 atoms): 2,008 to 6,392 s each on 4 vCPUs (AMD EPYC, Intel Xeon).", "r²SCAN relaxation, 120 runs (163 atoms): 135 to 1,587 s each on 16 vCPUs (AMD EPYC, Intel Xeon).", "HSE06 single point, 3 runs (163 atoms): 745 to 1,022 s each on 16 vCPUs (Intel Xeon)."]}